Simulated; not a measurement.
{"formula": "Cs2AgBiCl6", "space_group": "Fm-3m", "property": "the elastic constants, and the bulk, shear and Young's moduli", "method": {"name": "small strains, starting from the crystal as relaxed in r²SCAN+rVV10", "program": "our DFT code", "run_in": "r²SCAN+rVV10", "as_run": ["Our DFT code strained the relaxed crystal, in r²SCAN+rVV10."], "in_general": "The cell is strained slightly along each independent direction, its atoms are relaxed, and the elastic constants are read from the stresses, in the ground state's own method and magnetic order. The moduli are Hill's means for a dense polycrystal at 0 K. They say how a perfect crystal gives at first, and nothing of when it yields or breaks. Our DFT code, VASP or ABINIT gives the forces and stresses, and our own scripts fit the constants to them. Outside our DFT code they also relax the atoms, and they correct VASP's stress for its cutoff."}, "notes": ["Our DFT code strained the relaxed crystal, in r²SCAN+rVV10."], "structure": {"cell": {"a": 10.719}, "sites": [["Cs", "8c", 0.25, 0.25, 0.25], ["Ag", "4a", 0, 0, 0], ["Bi", "4b", 0.5, 0.5, 0.5], ["Cl", "24e", 0.2486, 0, 0]], "relaxed_in": "r²SCAN+rVV10", "starting_structure": "a measured one from the Crystallography Open Database"}, "values": {"bulk_modulus_in_GPa": 31, "shear_modulus_in_GPa": 12, "Young's_modulus_in_GPa": 32}, "notes_on_the_results": {"notes": ["Elastic constants in GPa (atoms relaxed under strains of about 1%): C₁₁ = 54.1, C₁₂ = 20.2, C₄₄ = 9.3.", "A polycrystal, by Hill's mean: bulk modulus 31.5 GPa, shear modulus 11.8 GPa, Young's modulus 31.5 GPa, Poisson's ratio 0.33."]}, "run_times": {"this_calculation": ["Our DFT code, r²SCAN+rVV10 relaxation in a fixed cell for the elastic constants, 2 runs (10 atoms, 4×4×4 k-mesh): 11 s (3 steps) and 18 s (4 steps) on 16 vCPUs (AMD EPYC).", "Our DFT code, r²SCAN+rVV10 relaxation in a fixed cell for the elastic constants (10 atoms, 4×4×4 k-mesh, 2 steps): 17 s on 4 vCPUs (AMD EPYC).", "Together these used 8.9 vCPU-minutes."]}}